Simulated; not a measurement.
{"formula": "Hg3NbF6", "space_group": "P-31m", "property": "plasma frequency and Fermi velocity", "method": {"name": "r²SCAN+rVV10", "program": "The DFT code and BoltzTraP2 26.3.1", "known_error": "In our tests on 28 metals, its plasma frequencies missed the measured ones by 13% in the median and were mostly too high, most of all in the magnets Fe and FeSn, at 1.7 and 2.6 times the measured."}, "notes": ["BoltzTraP2 interpolated the bands from 7456 irreducible k-points. The sums over the Fermi surface are at 300 K, without spin–orbit coupling. The plasma frequency is Drude's, unscreened. All electrons are taken to have one mean free path λ, which isn't calculated. Correlations that make electrons heavier are left out."], "caution": "Some of these results are doubtful; see the notes after them.", "values": {"plasma_frequency_eV": 5.82, "rms_fermi_velocity_1e5_m_per_s": 16.6, "resistivity_times_mean_free_path_1e-16_ohm_m2": 24.0, "lowest_plasma_frequency_eV": 0.12, "highest_plasma_frequency_eV": 7.13, "resistivity_times_mean_free_path_along_best_axis_1e-16_ohm_m2": 16.0, "resistivity_times_mean_free_path_along_worst_axis_1e-16_ohm_m2": null}, "structure": {"cell": {"a": 5.047, "c": 7.419}, "sites": [["Hg", "1a", 0, 0, 0], ["Hg", "2c", "1/3", "2/3", 0], ["Nb", "1b", 0, 0, 0.5], ["F", "6k", 0.3044, 0, 0.3475]], "relaxed_in": "r²SCAN+rVV10", "starting_structure": "a calculated one from the Materials Project"}, "ground_state": {"method": "r²SCAN+rVV10", "program": "dft", "energy_above_hull_meV_per_atom": 0, "magnetic_order": "none"}, "notes_on_the_results": {"notes": ["The plasma frequency is 7.13 eV in the ab plane and 0.12 along c, with a root mean square of 5.82.", "The resistivity times λ is 16.0 × 10⁻¹⁶ Ω m² in the ab plane and 60000 along c, with a harmonic mean of 24.0. A product of over 999 isn't given as a value, since it is only rough, and the k-mesh's noise can make it far too low.", "A plasma frequency under 0.2 eV may be mostly the k-mesh's noise."]}, "run_times": {"this_property": ["r²SCAN+rVV10 single point with band energies, 19 runs (10 atoms, 294 k-points): from 7 s (bands at 69 k-points) to 21 s (bands at 1,065 k-points) on 16 vCPUs (AMD EPYC), summing to 4.5 min.", "BoltzTraP2, band interpolation and Boltzmann transport, 5 runs (10 atoms, 2 bands): from 6 s (69 irreducible k-points) to 59 s (2,662 irreducible k-points) on 4 vCPUs (AMD EPYC), summing to 91 s.", "BoltzTraP2, band interpolation and Boltzmann transport (10 atoms, 2 bands, 7,456 irreducible k-points): 3.0 min on 32 vCPUs (AMD EPYC).", "Together these used 2.9 vCPU-hours."]}}